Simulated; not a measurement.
{"material": "Pm-3m NiAl(110) on Cmcm CsCuO(100)", "family": "metals on semiconductors and insulators", "design": {"substrate": "CsCuO", "film": "NiAl", "fit": 1}, "method": "One abrupt interface between two stoichiometric slabs in vacuum, at 0 K, with the film strained to the substrate. Indices are on the axes of each space group's standard setting. Each crystal was relaxed beforehand in r²SCAN+rVV10 in VASP. The learned potential PET-MAD ranked its faces and endings, and with D3 chose the arrangement, and but for magnetic metals and some other magnets set the film's thinning and inner displacements and each slab's far face, which DFT holds as they are. r²SCAN+rVV10 in our DFT code (PAW, 480 eV, dipole correction) relaxed up to 6 Å on each side of the interface, and the same atoms of each slab alone, for up to three pairs of endings. The values are those of the pair with the highest work of separation less the cost of its two cuts, which is the potential's less what the bare slabs gain in DFT. Band edges are those of the unstrained bulk crystals in HSE06, plus any spin–orbit shift from r²SCAN in VASP, lined up by the atoms' potentials in each slab's middle, and followed to the interface along any field there.", "check_against_measurements": {"summary": "The barriers were compared with published measurements on 249 pairs, whatever face was measured and with a pair's two barriers related by its measured gap, and were 0.45 eV off for electrons and 0.53 for holes (root mean square), with the largest misses on wide gaps. Their differences between two substrates under one metal beat predicting none, though for electrons only narrowly without the gaps of over 5 eV, but those between two metals on one substrate didn't: they were 0.44 eV off against 0.38, though 70% of those measured at 0.2 eV or more had the right sign. The works were compared with those of 62 pairs, mostly from liquid drops on ceramics or glass and then raised by 28% (the median by which the solid metals' calculated surface energies exceed their liquids' measured surface tensions), and were 0.76 J/m² too high on average, most of all on nitrides, SiC and diamond, and their differences were worse than predicting none (1.04 against 0.54 J/m²). The dipole is unchecked. Where two metals' barriers were calculated to differ by 0.65 eV or more, the measured difference was typically a third of that, so a ranking of metals is the calculation's, and may not hold in real contacts. The 25 electron barriers that were calculated at 0.6 eV or less, with 1.5 eV or more for holes, were 0.5 eV too low on average. About a fifth of the library was added after this comparison: most of its magnets, ordered alloys and semimetals, every crystal of over 24 atoms, and those with Pr, Nd or a noble gas. Eleven electron barriers with those metals, seven of them Cr's, were then 0.77 eV off, or 0.43 without Cr on BN, which was 2.2 eV too low. Three more were stopped unfinished.", "properties": {"electron barrier": {"bar": "missed, with an error in a change of substrate of 0.63 eV, against a bar of 0.40 and 1.31 for predicting no change", "least_change_taken_as_resolved": "0.65 eV"}, "hole barrier": {"bar": "missed, with an error in a change of substrate of 0.80 eV, against a bar of 0.40 and 1.71 for predicting no change", "least_change_taken_as_resolved": "0.8 eV"}}, "failed": {"a barrier's change between two metals on one substrate": "an error of 0.44 eV, against a bar of 0.40 and 0.38 for predicting no change", "work of separation": "an error in a change of 1.04 J/m², against a bar of 0.45 and 0.54 for predicting no change"}}, "known_limit": "Against measurements of liquid metals on crystals with a gap, this method's works of separation did worse than predicting no change. They are those of ideal, clean faces, and can be many times the measured ones, above all on diamond, SiC and nitrides.", "warnings": ["Nothing tests how far the two crystals would react in time, or whether this interface could be grown. Other faces, endings or oxygen contents can give very different values."], "caution": "Some of these results are doubtful; see the notes after them.", "substrate": {"formula": "CsCuO", "space_group": "Cmcm", "lattice_lengths_A": [6.007, 10.218, 4.916], "face": "(100)", "cells_in_the_ending": 1, "outer_planes_before_relaxing": "Cs₂Cu₂O₂, Cs₂Cu₂O₂ at 3.0 Å", "on_the_relaxed_bare_face": "each element's outermost atom lies at a depth of 0.0 Å for Cs, 0.1 Å for Cu and 0.1 Å for O", "hse06_gap_eV": 2.19, "r2scan_rvv10_gap_without_spin_orbit_coupling_eV": 1.18, "spin_orbit_coupling_included": true, "bare_ionisation_energy_eV": 3.3, "bare_electron_affinity_eV": 1.12}, "film": {"formula": "NiAl", "space_group": "Pm-3m", "lattice_lengths_A": [2.857, 2.857, 2.857], "face": "(110)", "cells_in_the_ending": 1, "outer_planes_before_relaxing": "NiAl, NiAl at 2.0 Å", "on_the_relaxed_bare_face": "each element's outermost atom lies at a depth of 0.0 Å for Al and 0.2 Å for Ni", "note": "The lattice lengths are the unstrained crystal's, and the bare levels the strained film's.", "bare_work_function_eV": 4.88}, "fit": "9 cells of NiAl(110) on 2 of CsCuO(100), with [1-11] along [001], in 100.5 Å² and 204 atoms; the film is strained by −0.7% and −2.7% in the plane and +1.2% along its normal", "values": {"electron_barrier_eV": 1.25, "hole_barrier_eV": 0.93, "work_of_separation_J_per_m2": 0.96, "shortest_distance_across_A": 1.79, "interface_dipole_eV": 2.51}, "standard_errors": {}, "definitions": {"electron_barrier_eV": "The substrate's conduction edge less the Fermi level.", "hole_barrier_eV": "The Fermi level less the substrate's valence edge.", "work_of_separation_J_per_m2": "The energy to part the interface into two relaxed slabs, with the film still strained.", "shortest_distance_across_A": "The shortest distance between an atom of the substrate and one of the film.", "interface_dipole_eV": "How far joining raises the film's levels against the substrate's, from where a common vacuum level puts them."}, "search": ["the learned potential PET-MAD, with D3's dispersion, relaxed 32 placings, and has a work of separation of 0.94 J/m² for this one", "CsCuO ends, before relaxing and in one cell of its face, in Cs₂Cu₂O₂, Cs₂Cu₂O₂ at 3.0 Å", "NiAl ends, before relaxing and in one cell of its face, in NiAl, NiAl at 2.0 Å"], "other_endings": [], "bonding": "shortest distance across 1.79 Å (Al–O, the film's atom first); contacts within 1.17 times their covalent radii and 0.7 Å of both atoms' shortest: Al–O 2.0 per nm² at 1.79–1.81 Å, Ni–Cu 4.0 per nm² at 2.43–2.68 Å, Al–Cu 2.0 per nm² at 2.49–2.54 Å, Al–Cs 6.0 per nm² at 3.42–4.15 Å, Ni–Cs 4.0 per nm² at 3.51–4.08 Å", "structure": {"cell_A": [[4.916, 0.0, 0.0], [0.0, 20.435, 0.0], [0.0, 0.0, 48.0]], "symbols": "Cs Cs Cu Cu O O Cs Cs Cu Cu O O Cs Cs Cu Cu O O Cs Cs Cu Cu O O Cs Cs Cu Cu O O Cs Cs Cu Cu O O Cs Cs Cu Cu O O Cs Cs Cu Cu O O Cs Cs Cu Cu O O Cs Cs Cu Cu O O Cs Cs Cu Cu O O Cs Cs Cu Cu O O Cs Cs Cu Cu O O Cs Cs Cu Cu O O Cs Cs Cu Cu O O Cs Cs Cu Cu O O Ni Al Ni Al Ni Al Ni Al Ni Al Ni Al Ni Al Ni Al Ni Al Ni Al Ni Al Ni Al Ni Al Ni Al Ni Al Ni Al Ni Al Ni Al Ni Al Ni Al Ni Al Ni Al Ni Al Ni Al Ni Al Ni Al Ni Al Ni Al Ni Al Ni Al Ni Al Ni Al Ni Al Ni Al Ni Al Ni Al Ni Al Ni Al Ni Al Ni Al Ni Al Ni Al Ni Al Ni Al Ni Al Ni Al Ni Al Ni Al Ni Al Ni Al Ni Al Ni Al Ni Al Ni Al", "substrate_atoms": 96, "positions_from_the_learned_potential_A": [[3.69, 8.2, 6.76], [1.23, 2.04, 6.76], [4.91, 5.12, 6.9], [2.45, 5.12, 6.9], [3.68, 3.78, 6.91], [1.22, 6.46, 6.91], [3.69, 3.24, 9.84], [1.24, 6.99, 9.84], [4.92, 0.0, 9.69], [2.46, 0.01, 9.69], [3.68, 8.88, 9.7], [1.23, 1.34, 9.69], [3.69, 8.38, 12.8], [1.23, 1.84, 12.8], [0.0, 5.11, 12.8], [2.46, 5.11, 12.8], [3.69, 3.76, 12.8], [1.23, 6.45, 12.8], [3.69, 3.27, 15.8], [1.23, 6.95, 15.8], [0.0, 0.0, 15.8], [2.46, 0.0, 15.8], [3.69, 8.87, 15.8], [1.23, 1.34, 15.8], [3.69, 8.38, 18.8], [1.23, 1.84, 18.8], [0.0, 5.11, 18.8], [2.46, 5.11, 18.8], [3.69, 3.76, 18.8], [1.23, 6.45, 18.8], [3.69, 3.27, 21.81], [1.23, 6.95, 21.81], [0.0, 0.0, 21.81], [2.46, 0.0, 21.81], [3.69, 8.87, 21.81], [1.23, 1.34, 21.81], [3.69, 8.52, 24.98], [1.24, 1.87, 24.83], [4.91, 5.19, 24.76], [2.45, 5.18, 24.69], [3.69, 3.85, 24.73], [1.22, 6.51, 24.74], [3.63, 3.19, 27.68], [1.73, 6.68, 27.67], [3.91, 20.31, 27.92], [1.1, 0.51, 29.02], [4.2, 8.38, 28.49], [0.36, 0.81, 27.27], [3.69, 18.42, 6.76], [1.23, 12.25, 6.76], [4.91, 15.33, 6.9], [2.45, 15.34, 6.9], [3.68, 14.0, 6.91], [1.22, 16.68, 6.91], [3.69, 13.46, 9.84], [1.24, 17.21, 9.84], [4.92, 10.22, 9.69], [2.46, 10.22, 9.69], [3.68, 19.1, 9.7], [1.23, 11.56, 9.69], [3.69, 18.6, 12.8], [1.23, 12.06, 12.8], [0.0, 15.33, 12.8], [2.46, 15.33, 12.8], [3.69, 13.98, 12.8], [1.23, 16.67, 12.8], [3.69, 13.49, 15.8], [1.23, 17.16, 15.8], [0.0, 10.22, 15.8], [2.46, 10.22, 15.8], [3.69, 19.09, 15.8], [1.23, 11.56, 15.8], [3.69, 18.6, 18.8], [1.23, 12.06, 18.8], [0.0, 15.33, 18.8], [2.46, 15.33, 18.8], [3.69, 13.98, 18.8], [1.23, 16.67, 18.8], [3.69, 13.49, 21.81], [1.23, 17.16, 21.81], [0.0, 10.22, 21.81], [2.46, 10.22, 21.81], [3.69, 19.09, 21.81], [1.23, 11.56, 21.81], [3.57, 18.61, 24.75], [1.39, 12.0, 24.76], [0.03, 15.29, 24.78], [2.49, 15.3, 24.82], [3.72, 13.96, 24.81], [1.26, 16.63, 24.76], [3.93, 12.78, 27.59], [0.86, 17.33, 27.66], [0.5, 9.64, 27.95], [2.71, 9.82, 28.98], [2.58, 19.36, 28.64], [1.9, 10.56, 27.33], [0.37, 2.52, 41.09], [4.47, 4.79, 41.24], [3.65, 3.66, 39.09], [1.19, 3.66, 39.14], [0.37, 2.52, 37.1], [4.47, 4.79, 37.09], [3.65, 3.66, 35.06], [1.19, 3.65, 35.07], [0.38, 2.52, 33.05], [4.48, 4.81, 33.03], [3.67, 3.66, 31.1], [1.21, 3.67, 30.94], [2.01, 4.79, 41.09], [1.19, 7.06, 41.24], [0.37, 5.93, 39.09], [2.83, 5.93, 39.14], [2.01, 4.79, 37.1], [1.19, 7.06, 37.09], [0.39, 5.93, 35.06], [2.85, 5.94, 35.06], [2.02, 4.8, 33.08], [1.19, 7.07, 33.0], [0.36, 5.96, 31.05], [2.84, 5.93, 31.01], [0.37, 9.33, 41.09], [4.47, 11.61, 41.24], [3.65, 10.47, 39.09], [1.19, 10.47, 39.14], [0.37, 9.33, 37.1], [4.47, 11.6, 37.09], [3.63, 10.46, 35.06], [1.17, 10.45, 35.05], [0.35, 9.32, 32.95], [4.46, 11.6, 33.04], [3.68, 10.45, 31.11], [1.19, 10.5, 30.81], [3.65, 7.06, 41.09], [2.83, 9.33, 41.24], [2.01, 8.2, 39.09], [4.47, 8.2, 39.14], [3.65, 7.06, 37.1], [2.83, 9.33, 37.09], [2.01, 8.2, 35.05], [4.47, 8.2, 35.05], [3.66, 7.09, 33.04], [2.81, 9.32, 33.01], [1.97, 8.21, 31.03], [4.41, 8.19, 30.27], [2.01, 11.6, 41.09], [1.19, 13.88, 41.24], [0.37, 12.74, 39.09], [2.83, 12.74, 39.14], [2.01, 11.6, 37.1], [1.19, 13.87, 37.09], [0.36, 12.73, 35.06], [2.81, 12.73, 35.07], [1.99, 11.58, 33.06], [1.18, 13.87, 33.04], [0.35, 12.75, 31.1], [2.81, 12.72, 31.01], [0.37, 16.14, 41.09], [4.47, 18.42, 41.24], [3.65, 17.28, 39.09], [1.19, 17.28, 39.14], [0.37, 16.14, 37.1], [4.47, 18.41, 37.09], [3.66, 17.29, 35.06], [1.2, 17.29, 35.07], [0.36, 16.13, 33.12], [4.47, 18.42, 33.03], [3.62, 17.28, 31.11], [1.17, 17.26, 31.08], [3.65, 13.87, 41.09], [2.83, 16.15, 41.24], [2.01, 15.01, 39.09], [4.47, 15.01, 39.14], [3.65, 13.87, 37.1], [2.83, 16.14, 37.09], [2.0, 15.01, 35.07], [4.46, 15.0, 35.09], [3.64, 13.87, 33.1], [2.82, 16.14, 33.04], [2.0, 15.0, 31.06], [4.45, 15.02, 30.96], [2.01, 18.42, 41.09], [1.19, 0.25, 41.24], [0.37, 19.55, 39.09], [2.83, 19.55, 39.14], [2.01, 18.41, 37.1], [1.19, 0.25, 37.09], [0.38, 19.56, 35.05], [2.84, 19.56, 35.06], [2.04, 18.45, 33.04], [1.19, 0.26, 33.01], [0.35, 19.53, 31.08], [2.81, 19.5, 30.4], [3.65, 0.25, 41.09], [2.83, 2.52, 41.24], [2.01, 1.39, 39.09], [4.47, 1.39, 39.14], [3.65, 0.25, 37.1], [2.83, 2.52, 37.09], [2.0, 1.38, 35.06], [4.46, 1.38, 35.05], [3.65, 0.24, 32.98], [2.84, 2.53, 33.04], [2.09, 1.38, 31.08], [4.53, 1.39, 30.86]], "relaxed_positions_A": [[3.69, 8.2, 6.76], [1.23, 2.04, 6.76], [4.91, 5.12, 6.9], [2.45, 5.12, 6.9], [3.68, 3.78, 6.91], [1.22, 6.46, 6.91], [3.69, 3.24, 9.84], [1.24, 6.99, 9.84], [4.92, 0.0, 9.69], [2.46, 0.01, 9.69], [3.68, 8.88, 9.7], [1.23, 1.34, 9.69], [3.69, 8.38, 12.8], [1.23, 1.84, 12.8], [0.0, 5.11, 12.8], [2.46, 5.11, 12.8], [3.69, 3.76, 12.8], [1.23, 6.45, 12.8], [3.69, 3.27, 15.8], [1.23, 6.95, 15.8], [0.0, 0.0, 15.8], [2.46, 0.0, 15.8], [3.69, 8.87, 15.8], [1.23, 1.34, 15.8], [3.69, 8.38, 18.8], [1.23, 1.84, 18.8], [0.0, 5.11, 18.8], [2.46, 5.11, 18.8], [3.69, 3.76, 18.8], [1.23, 6.45, 18.8], [3.69, 3.27, 21.81], [1.23, 6.95, 21.81], [0.0, 0.0, 21.81], [2.46, 0.0, 21.81], [3.69, 8.87, 21.81], [1.23, 1.34, 21.81], [3.65, 8.52, 25.0], [1.26, 1.85, 24.8], [4.92, 5.19, 24.75], [2.46, 5.18, 24.69], [3.69, 3.85, 24.73], [1.23, 6.52, 24.74], [3.67, 3.16, 27.63], [1.7, 6.62, 27.67], [3.89, 20.3, 27.89], [1.07, 0.45, 29.01], [4.22, 8.37, 28.48], [0.36, 0.76, 27.22], [3.69, 18.42, 6.76], [1.23, 12.25, 6.76], [4.91, 15.33, 6.9], [2.45, 15.34, 6.9], [3.68, 14.0, 6.91], [1.22, 16.68, 6.91], [3.69, 13.46, 9.84], [1.24, 17.21, 9.84], [4.92, 10.22, 9.69], [2.46, 10.22, 9.69], [3.68, 19.1, 9.7], [1.23, 11.56, 9.69], [3.69, 18.6, 12.8], [1.23, 12.06, 12.8], [0.0, 15.33, 12.8], [2.46, 15.33, 12.8], [3.69, 13.98, 12.8], [1.23, 16.67, 12.8], [3.69, 13.49, 15.8], [1.23, 17.16, 15.8], [0.0, 10.22, 15.8], [2.46, 10.22, 15.8], [3.69, 19.09, 15.8], [1.23, 11.56, 15.8], [3.69, 18.6, 18.8], [1.23, 12.06, 18.8], [0.0, 15.33, 18.8], [2.46, 15.33, 18.8], [3.69, 13.98, 18.8], [1.23, 16.67, 18.8], [3.69, 13.49, 21.81], [1.23, 17.16, 21.81], [0.0, 10.22, 21.81], [2.46, 10.22, 21.81], [3.69, 19.09, 21.81], [1.23, 11.56, 21.81], [3.6, 18.64, 24.75], [1.35, 11.99, 24.76], [0.03, 15.31, 24.79], [2.49, 15.31, 24.82], [3.72, 13.97, 24.82], [1.26, 16.65, 24.77], [3.9, 12.77, 27.61], [0.86, 17.35, 27.65], [0.53, 9.61, 27.9], [2.7, 9.77, 28.97], [2.55, 19.39, 28.68], [1.94, 10.53, 27.29], [0.37, 2.53, 41.1], [4.47, 4.8, 41.26], [3.65, 3.66, 39.1], [1.19, 3.66, 39.15], [0.37, 2.53, 37.11], [4.47, 4.8, 37.1], [3.65, 3.66, 35.04], [1.19, 3.66, 35.07], [0.37, 2.53, 33.01], [4.48, 4.82, 33.03], [3.67, 3.68, 31.1], [1.21, 3.68, 30.93], [2.01, 4.8, 41.1], [1.19, 7.07, 41.26], [0.37, 5.94, 39.1], [2.83, 5.94, 39.15], [2.01, 4.8, 37.11], [1.19, 7.07, 37.1], [0.4, 5.94, 35.05], [2.85, 5.94, 35.06], [2.02, 4.81, 33.05], [1.21, 7.08, 33.01], [0.36, 5.99, 31.07], [2.83, 5.94, 30.99], [0.37, 9.34, 41.1], [4.47, 11.61, 41.26], [3.65, 10.48, 39.1], [1.19, 10.48, 39.15], [0.37, 9.34, 37.11], [4.47, 11.61, 37.1], [3.63, 10.47, 35.06], [1.17, 10.46, 35.05], [0.35, 9.33, 32.94], [4.45, 11.6, 33.03], [3.67, 10.45, 31.1], [1.18, 10.51, 30.8], [3.65, 7.07, 41.1], [2.83, 9.34, 41.26], [2.01, 8.21, 39.1], [4.47, 8.21, 39.15], [3.65, 7.07, 37.11], [2.83, 9.34, 37.1], [2.02, 8.21, 35.04], [4.48, 8.21, 35.05], [3.68, 7.11, 33.01], [2.81, 9.34, 33.01], [1.99, 8.23, 31.03], [4.41, 8.2, 30.27], [2.01, 11.61, 41.1], [1.19, 13.88, 41.26], [0.37, 12.75, 39.1], [2.83, 12.75, 39.15], [2.01, 11.61, 37.11], [1.19, 13.88, 37.1], [0.36, 12.73, 35.05], [2.82, 12.74, 35.07], [1.98, 11.59, 33.04], [1.19, 13.88, 33.04], [0.35, 12.76, 31.11], [2.81, 12.73, 31.0], [0.37, 16.15, 41.1], [4.47, 18.43, 41.26], [3.65, 17.29, 39.1], [1.19, 17.29, 39.15], [0.37, 16.15, 37.11], [4.47, 18.42, 37.1], [3.67, 17.29, 35.06], [1.21, 17.3, 35.06], [0.36, 16.13, 33.09], [4.48, 18.42, 33.03], [3.63, 17.29, 31.12], [1.17, 17.27, 31.05], [3.65, 13.88, 41.1], [2.83, 16.16, 41.26], [2.01, 15.02, 39.1], [4.47, 15.02, 39.15], [3.65, 13.88, 37.11], [2.83, 16.15, 37.1], [2.01, 15.02, 35.06], [4.47, 15.01, 35.09], [3.65, 13.88, 33.06], [2.82, 16.15, 33.05], [2.0, 15.01, 31.08], [4.45, 15.03, 30.93], [2.01, 18.42, 41.1], [1.19, 0.26, 41.26], [0.37, 19.56, 39.1], [2.83, 19.56, 39.15], [2.01, 18.42, 37.11], [1.19, 0.26, 37.1], [0.38, 19.57, 35.04], [2.84, 19.57, 35.05], [2.04, 18.46, 33.0], [1.18, 0.27, 33.01], [0.36, 19.55, 31.08], [2.81, 19.5, 30.44], [3.65, 0.26, 41.1], [2.83, 2.53, 41.26], [2.01, 1.39, 39.1], [4.47, 1.39, 39.15], [3.65, 0.26, 37.11], [2.83, 2.53, 37.1], [2.0, 1.39, 35.05], [4.46, 1.39, 35.04], [3.63, 0.24, 32.95], [2.83, 2.53, 33.02], [2.06, 1.38, 31.07], [4.51, 1.4, 30.84]], "largest_force_eV_per_A": 0.033}, "notes_on_the_results": {"warnings": ["The slab of CsCuO carries a field, by which its levels are put 0.16 eV higher at the interface than in its middle. The values are less sure for that.", "The joined cell has rearranged, moving an atom of Cu in CsCuO by 1.9 Å, and another search could end elsewhere.", "The calculated cell of CsCuO differs in shape from its measured one by over 5%, so the fit and the strains may not be the real crystal's."]}, "run_times": ["structure search with the learned potential PET-MAD and D3 (204 atoms): 260 s on 16 vCPUs (Intel Xeon).", "r²SCAN+rVV10 potentials and edges of a bulk crystal in our DFT code (6 atoms): 5 s on 16 vCPUs (AMD EPYC).", "HSE06 band edges of a bulk crystal in our DFT code (6 atoms): 8 s on 16 vCPUs (AMD EPYC).", "r²SCAN+rVV10 relaxation of a slab in our DFT code, 3 runs (96 to 204 atoms): 157 to 2,374 s each on 16 vCPUs (Intel Xeon).", "r²SCAN+rVV10 single point of a slab in our DFT code (204 atoms): 766 s on 60 vCPUs (Intel Xeon).", "r²SCAN+rVV10 single point of a slab in our DFT code, 2 runs (96 to 108 atoms): 130 to 169 s each on 16 vCPUs (Intel Xeon)."]}